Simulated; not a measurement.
{"series": "SH on the dangling bonds in a stack of SiO₂ on strained Si₀.₇₅Ge₀.₂₅(001)", "what_changes": "the site", "about": "These values are gathered from the members' own records, and the series may have further members that aren't given here. A pair of members is compared in the methods that have both. The methods disagree on it if two put it in opposite orders, each by more than any stated margin, and it's otherwise too close to tell if one is within that margin. Signs are counted likewise. A percentage is null where the mean size is within the margin. Agreement between methods doesn't show that they're right.", "quantities": [{"quantity": "the binding energy against the free atoms or radicals, in eV, with the Fermi level at mid-gap in Si₀.₇₅Ge₀.₂₅", "methods_and_checks": ["Plane-wave PAW DFT, with waves that fade out about a cutoff of 510 eV and end at 561, the one k-point (¼, ¼, ¼) and 0.01 eV of Gaussian smearing. The meta-GGA r²SCAN and the screened hybrid HSE06 each relaxed all the atoms, at a fixed lattice. The learned potential PET-MAD proposed the forms. Each defect is in its lowest held charge, and a group such as OH is whole unless a note says otherwise. A layer's band edges are calculated apart, in the same functional on a k-mesh, and lined up by the potential at its inner atoms. They are the bulk material's, and lack a thin layer's confinement, though a monolayer's are those of the lone sheet. A crystal's have r²SCAN's shift from spin–orbit coupling, which nothing else has, and a glass's lie in the tails of its bands. Against 10 measured activation energies of H₂'s reaction with dangling bonds and of the H's loss, with zero-point terms, HSE06 was 0.35 eV off on average (16% of their size). That missed our marks, but beat predicting no change between like cases. The others' mean misses were: HISS 0.36 eV (17%), r²SCAN 0.39 eV (18%). At the Si and Ge of a channel, its barriers counted from H₂ in the gas were on average 0.33 eV too low (21%), and its energies to free an H atom 0.48 eV too high (18%). Some of the measured barriers count from H₂ dissolved in the oxide, which could move that first error by 0.1 eV (6%) either way. Those are all in Si, SiGe, SiC or SiO₂, and no other material's, passivant's or step's energy was checked. r²SCAN's anharmonic X–H stretches were on average 2.6% from 12 measured ones, some of them on free surfaces. That failed our check, as it did no better between like cases than predicting no change. Against 10 measured levels of dangling bonds at Si and SiC under SiO₂, HSE06 was 0.58 eV off on average (28% of the gap). That failed our check, as it did no better between like cases than predicting no change. On Si its +1/0 levels were on average 0.31 eV too low (28%), and its 0/−1 levels 0.13 eV too high (12%). On SiC those of a C adatom over a second-layer C, which may not be the measured centre, were 2.01 eV too high (62%). Against 46 measured levels of main-group defects in bulk crystals, placed in the middle of such stacks' channels, HSE06 gave a value for 43, and was 0.13 eV off on average (7% of the gap). That missed our marks, but beat predicting no change between like cases. Against 24 measured levels of transition metals placed likewise, HSE06 was 0.18 eV off on average (13% of the gap). That passed our check. Against 9 measured levels in insulators, which are less surely assigned, HSE06 gave a value for 7, and was 0.54 eV off on average (8% of the insulator's calculated gap), mostly too low. That missed our marks, but beat predicting no change between like cases. Against 36 measured valence offsets at insulators, HSE06 was 0.73 eV off on average (36% of their size), mostly too low. That missed our marks, but beat predicting no change between like cases. HSE06's isotropic hyperfine couplings were a median of 22% from 9 measured ones. That missed our marks, but beat predicting no change between like cases. On SiO₂ on strained Si₀.₇₅Ge₀.₂₅(001): The disorder of so small a cell leaves a built-in field of about 0.5 V/nm in the film, in HSE06, which shifts its levels with depth. The alloy's order has two planes of pure Si and two of half Ge in turn, which a trend with depth will follow. The three planes beside interface 2 have no Ge."], "members": [{"member": "a dangling bond on Si, backed by three O, at H113, 3.6 Å into the amorphous SiO₂ from interface 2, strained Si₀.₇₅Ge₀.₂₅(001) under SiO₂", "note": "The stack was built round an H atom at this site, so a larger passivant may have less room than one that was there as the insulator grew. Bare: In r²SCAN the search found a lower electronic state for charge −1, whose energy is given without a relaxation of its own. Bare: In charge 0 the atoms ended in different forms in HSE06 and r²SCAN, so part of their difference is one of structure.", "HSE06": 3.99, "HISS": 4.01, "r²SCAN": 4.07}, {"member": "a dangling bond on Si, backed by three Si, at H110, 0.8 Å into the Si₀.₇₅Ge₀.₂₅ from interface 2, strained Si₀.₇₅Ge₀.₂₅(001) under SiO₂", "note": "The stack was built round an H atom at this site, so a larger passivant may have less room than one that was there as the insulator grew.", "HSE06": 2.34, "HISS": 2.4, "r²SCAN": 2.47}, {"member": "a dangling bond on Si, backed by two Si and one Ge (a centre of the Pb family), at H106, 0.9 Å into the Si₀.₇₅Ge₀.₂₅ from interface 1, strained Si₀.₇₅Ge₀.₂₅(001) under SiO₂", "note": "The stack was built round an H atom at this site, so a larger passivant may have less room than one that was there as the insulator grew.", "HSE06": 2.87, "HISS": 2.93, "r²SCAN": 3.01}, {"member": "a dangling bond on Si, backed by two Si and one Ge (a model of the Pb1 centre), at H109, 1.0 Å into the Si₀.₇₅Ge₀.₂₅ from interface 1, strained Si₀.₇₅Ge₀.₂₅(001) under SiO₂", "note": "The stack was built round an H atom at this site, so a larger passivant may have less room than one that was there as the insulator grew. In HSE06 the passivant isn't only a cap, as it also bonds to other atoms: in charge 0, Si125. Such a charge's energies aren't those of one bond.", "HSE06": 2.24, "HISS": 2.27, "r²SCAN": 2.32}, {"member": "a dangling bond on Si, backed by two Si and one O, at H111, 0.8 Å into the Si₀.₇₅Ge₀.₂₅ from interface 2, strained Si₀.₇₅Ge₀.₂₅(001) under SiO₂", "note": "The stack was built round an H atom at this site, so a larger passivant may have less room than one that was there as the insulator grew.", "HSE06": 1.4, "HISS": 1.4, "r²SCAN": 1.57}], "agreement": {"margin": 0.05, "all methods": {"on_each_member's_sign": {"agree": 5, "disagree": 0}, "on_each_pair's_order": {"agree": 10, "disagree": 0}}, "HISS against HSE06": {"on_each_member's_sign": {"agree": 5, "disagree": 0}, "on_each_pair's_order": {"agree": 10, "disagree": 0}, "mean_difference": 0.034, "mean_absolute_difference_as_percent_of_the_mean_size": 1.3, "mean_absolute_difference_in_changes_between_members_as_percent_of_their_mean_size": 2.8}, "r²SCAN against HSE06": {"on_each_member's_sign": {"agree": 5, "disagree": 0}, "on_each_pair's_order": {"agree": 10, "disagree": 0}, "mean_difference": 0.12, "mean_absolute_difference_as_percent_of_the_mean_size": 4.7, "mean_absolute_difference_in_changes_between_members_as_percent_of_their_mean_size": 4.1}}}, {"quantity": "the energy that passivation takes up, in eV, with atoms exchanged with their elements and the Fermi level at mid-gap in Si₀.₇₅Ge₀.₂₅", "methods_and_checks": ["Plane-wave PAW DFT, with waves that fade out about a cutoff of 510 eV and end at 561, the one k-point (¼, ¼, ¼) and 0.01 eV of Gaussian smearing. The meta-GGA r²SCAN and the screened hybrid HSE06 each relaxed all the atoms, at a fixed lattice. The learned potential PET-MAD proposed the forms. Each defect is in its lowest held charge, and a group such as OH is whole unless a note says otherwise. A layer's band edges are calculated apart, in the same functional on a k-mesh, and lined up by the potential at its inner atoms. They are the bulk material's, and lack a thin layer's confinement, though a monolayer's are those of the lone sheet. A crystal's have r²SCAN's shift from spin–orbit coupling, which nothing else has, and a glass's lie in the tails of its bands. Against 10 measured activation energies of H₂'s reaction with dangling bonds and of the H's loss, with zero-point terms, HSE06 was 0.35 eV off on average (16% of their size). That missed our marks, but beat predicting no change between like cases. The others' mean misses were: HISS 0.36 eV (17%), r²SCAN 0.39 eV (18%). At the Si and Ge of a channel, its barriers counted from H₂ in the gas were on average 0.33 eV too low (21%), and its energies to free an H atom 0.48 eV too high (18%). Some of the measured barriers count from H₂ dissolved in the oxide, which could move that first error by 0.1 eV (6%) either way. Those are all in Si, SiGe, SiC or SiO₂, and no other material's, passivant's or step's energy was checked. r²SCAN's anharmonic X–H stretches were on average 2.6% from 12 measured ones, some of them on free surfaces. That failed our check, as it did no better between like cases than predicting no change. Against 10 measured levels of dangling bonds at Si and SiC under SiO₂, HSE06 was 0.58 eV off on average (28% of the gap). That failed our check, as it did no better between like cases than predicting no change. On Si its +1/0 levels were on average 0.31 eV too low (28%), and its 0/−1 levels 0.13 eV too high (12%). On SiC those of a C adatom over a second-layer C, which may not be the measured centre, were 2.01 eV too high (62%). Against 46 measured levels of main-group defects in bulk crystals, placed in the middle of such stacks' channels, HSE06 gave a value for 43, and was 0.13 eV off on average (7% of the gap). That missed our marks, but beat predicting no change between like cases. Against 24 measured levels of transition metals placed likewise, HSE06 was 0.18 eV off on average (13% of the gap). That passed our check. Against 9 measured levels in insulators, which are less surely assigned, HSE06 gave a value for 7, and was 0.54 eV off on average (8% of the insulator's calculated gap), mostly too low. That missed our marks, but beat predicting no change between like cases. Against 36 measured valence offsets at insulators, HSE06 was 0.73 eV off on average (36% of their size), mostly too low. That missed our marks, but beat predicting no change between like cases. HSE06's isotropic hyperfine couplings were a median of 22% from 9 measured ones. That missed our marks, but beat predicting no change between like cases. On SiO₂ on strained Si₀.₇₅Ge₀.₂₅(001): The disorder of so small a cell leaves a built-in field of about 0.5 V/nm in the film, in HSE06, which shifts its levels with depth. The alloy's order has two planes of pure Si and two of half Ge in turn, which a trend with depth will follow. The three planes beside interface 2 have no Ge."], "members": [{"member": "a dangling bond on Si, backed by three O, at H113, 3.6 Å into the amorphous SiO₂ from interface 2, strained Si₀.₇₅Ge₀.₂₅(001) under SiO₂", "note": "The stack was built round an H atom at this site, so a larger passivant may have less room than one that was there as the insulator grew. Bare: In r²SCAN the search found a lower electronic state for charge −1, whose energy is given without a relaxation of its own. Bare: In charge 0 the atoms ended in different forms in HSE06 and r²SCAN, so part of their difference is one of structure.", "HSE06": -2.64, "HISS": -2.77, "r²SCAN": -2.63}, {"member": "a dangling bond on Si, backed by three Si, at H110, 0.8 Å into the Si₀.₇₅Ge₀.₂₅ from interface 2, strained Si₀.₇₅Ge₀.₂₅(001) under SiO₂", "note": "The stack was built round an H atom at this site, so a larger passivant may have less room than one that was there as the insulator grew.", "HSE06": -0.99, "HISS": -1.16, "r²SCAN": -1.03}, {"member": "a dangling bond on Si, backed by two Si and one Ge (a centre of the Pb family), at H106, 0.9 Å into the Si₀.₇₅Ge₀.₂₅ from interface 1, strained Si₀.₇₅Ge₀.₂₅(001) under SiO₂", "note": "The stack was built round an H atom at this site, so a larger passivant may have less room than one that was there as the insulator grew.", "HSE06": -1.52, "HISS": -1.7, "r²SCAN": -1.57}, {"member": "a dangling bond on Si, backed by two Si and one Ge (a model of the Pb1 centre), at H109, 1.0 Å into the Si₀.₇₅Ge₀.₂₅ from interface 1, strained Si₀.₇₅Ge₀.₂₅(001) under SiO₂", "note": "The stack was built round an H atom at this site, so a larger passivant may have less room than one that was there as the insulator grew. In HSE06 the passivant isn't only a cap, as it also bonds to other atoms: in charge 0, Si125. Such a charge's energies aren't those of one bond.", "HSE06": -0.89, "HISS": -1.03, "r²SCAN": -0.88}, {"member": "a dangling bond on Si, backed by two Si and one O, at H111, 0.8 Å into the Si₀.₇₅Ge₀.₂₅ from interface 2, strained Si₀.₇₅Ge₀.₂₅(001) under SiO₂", "note": "The stack was built round an H atom at this site, so a larger passivant may have less room than one that was there as the insulator grew.", "HSE06": -0.05, "HISS": -0.16, "r²SCAN": -0.13}], "agreement": {"margin": 0.05, "all methods": {"on_each_member's_sign": {"agree": 4, "disagree": 0, "too_close_to_tell": 1}, "on_each_pair's_order": {"agree": 10, "disagree": 0}}, "HISS against HSE06": {"on_each_member's_sign": {"agree": 4, "disagree": 0, "too_close_to_tell": 1}, "on_each_pair's_order": {"agree": 10, "disagree": 0}, "mean_difference": -0.146, "mean_absolute_difference_as_percent_of_the_mean_size": 12.0, "mean_absolute_difference_in_changes_between_members_as_percent_of_their_mean_size": 3.1}, "r²SCAN against HSE06": {"on_each_member's_sign": {"agree": 4, "disagree": 0, "too_close_to_tell": 1}, "on_each_pair's_order": {"agree": 10, "disagree": 0}, "mean_difference": -0.03, "mean_absolute_difference_as_percent_of_the_mean_size": 3.1, "mean_absolute_difference_in_changes_between_members_as_percent_of_their_mean_size": 4.1}}}]}